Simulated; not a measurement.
{"formula": "Ta3Rh3Pd2", "space_group": "Pmmm", "property": "Bader charges", "method": {"name": "r²SCAN, with Bader's analysis of the density", "program": "our DFT code", "known_error": "In our tests on over 100 crystals, our DFT code's and VASP's mean charges of an element differed by 0.01 e in the median, and by about 0.3 e at most, in perchlorates, where our DFT code's match a calculation with all the electrons."}, "notes": ["Sites are numbered by element in the order of the structure's list, and are given only where an element's atoms differ by 0.05 e or more.", "A Bader charge is not an oxidation state: in a salt it's usually smaller, and in an alloy it also counts how the atoms share the space.", "Our own script averages the atoms' charges, and gives any maximum of the density on a bond between two like atoms of a non-metal or metalloid to those atoms.", "Electrons between the atoms, as in an electride, count as an atom's unless the density has a maximum there.", "The values leave out spin–orbit coupling."], "structure": {"cell": {"a": 3.94, "b": 3.945, "c": 7.864}, "sites": [["Ta", "1a", 0, 0, 0], ["Ta", "2r", 0, 0.5, 0.2654], ["Rh", "1c", 0, 0, 0.5], ["Rh", "1f", 0.5, 0.5, 0], ["Rh", "1h", 0.5, 0.5, 0.5], ["Pd", "2s", 0.5, 0, 0.2534]], "relaxed_in": "r²SCAN", "starting_structure": "a calculated one from the Alexandria database"}, "values": {"mean_charges_e": {"Ta": 1.21, "Rh": -0.7, "Pd": -0.76}, "charges_of_unlike_sites_e": {"Ta1": 0.98, "Ta2": 1.33, "Rh1": -0.56, "Rh2": -0.96, "Rh3": -0.59}, "mean_basin_volumes_Å3": {"Ta": 13.6, "Rh": 16.3, "Pd": 16.3}}, "ground_state": {"method": "r²SCAN", "program": "our DFT code", "energy_above_hull_meV_per_atom": 87, "magnetic_order": "none"}, "run_times": {"this_property": ["Our DFT code, r²SCAN single point with Bader charges (8 atoms, 700 k-points): 57 s on 4 vCPUs (Intel Xeon)."]}}